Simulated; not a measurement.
{"formula": "VSbO5", "space_group": "C2/c", "property": "surface energy and band edges", "of": {"face": "(1 1 -1)", "terminations": ["2 O, with O at 0.33 Å beneath it as cut", "O, with Sb at 0.85 Å beneath it as cut"]}, "method": {"name": "r²SCAN on a slab", "program": "dft"}, "notes": ["The cut breaks 7.3 Sb–O (1.92 to 2.00 Å) bonds per nm², for the two new faces together.", "The slab's two sides differ, so its energy and stress are their means, and any pair of numbers is in the order of the terminations.", "The slab is bare and stoichiometric. A learned potential (PET-OMat) chose its cut.", "The values leave out spin–orbit coupling.", "The remaining notes are on the crystal's structure and ground state.", "In our tests on thirteen oxides of pentavalent V, the gap in r²SCAN was from 13% narrower than the measured one to 30% wider, and more often wider."], "caution": "Some of these results are doubtful; see the notes after them.", "structure": {"cell": {"a": 7.085, "b": 8.637, "c": 7.204, "beta": 113.9}, "sites": [["V", "4e", 0, 0.3366, 0.25], ["Sb", "4a", 0, 0, 0], ["O", "4e", 0, 0.9219, 0.25], ["O", "8f", 0.0769, 0.2147, 0.1091], ["O", "8f", 0.202, 0.4481, 0.406]], "relaxed_in": "r²SCAN", "starting_structure": "a calculated one, made by putting other elements into a structure from the Materials Project or the Crystallography Open Database and relaxing it with the learned potential PET-OMat", "slab": {"atoms": 70, "thickness_A": 24.6, "surface_cell": {"a": 5.59, "b": 7.79, "gamma": 70.2}}}, "values": {"mean_surface_energy_J_per_m2": null, "ionisation_energy_eV": null, "electron_affinity_eV": null}, "ground_state": {"method": "r²SCAN", "program": "dft", "energy_above_hull_meV_per_atom": 0, "magnetic_order": "none"}, "notes_on_the_results": {"notes": ["As cut, the slab has an electric field inside, from a polar cut or from charge that passes between its sides, and it wasn't relaxed. Another termination of this face needn't have one. Such a field tilts a slab's levels, and makes its energy depend on its thickness. So its figures are unreliable, and none is given as a value."], "on_the_method": {"known_error": "None applies, since it gives no value."}}, "run_times": {"this_property": ["The learned potential PET-OMat, first guess at the structure, which DFT may not use (14 atoms): 11 s on 4 vCPUs (AMD EPYC).", "The learned potential PET-OMat, screening and relaxations of candidate slabs, 3 runs (at most 128 atoms): from 2.0 min (1 face) to 20 min (13 faces) on 16 vCPUs (AMD EPYC), summing to 26 min.", "r²SCAN relaxation in a fixed cell, 6 runs (cell with vacuum): from 28 s (42 atoms, 9 k-points, 9 steps) to 3.0 min (84 atoms, 6 k-points, 21 steps) on 16 vCPUs, summing to 7.2 min.", "r²SCAN single point, 14 runs: from 6 s (28 atoms, 30 k-points) to 9.8 min (140 atoms, 35 k-points, cell with vacuum) on 16 vCPUs (AMD EPYC), summing to 20 min.", "r²SCAN single point, 5 runs: from 9 s (14 atoms, 60 k-points) to 29 s (56 atoms, 4 k-points, cell with vacuum) on 4 vCPUs (AMD EPYC), summing to 84 s.", "r²SCAN single point with band energies, 3 runs (cell with vacuum): from 35 s (42 atoms, 12 k-points, bands at 29 k-points) to 2.3 min (140 atoms, 6 k-points, bands at 17 k-points) on 16 vCPUs, summing to 3.8 min.", "r²SCAN single point with band energies, 2 runs (14 atoms, bands at 1 k-point): 7 s (45 k-points) and 8 s (48 k-points) on 4 vCPUs (AMD EPYC).", "HSE06 single point with band energies (14 atoms, 48 k-points, bands at 1 k-point): 16 s on 16 vCPUs (AMD EPYC).", "HSE06 single point, 3 runs (cell with vacuum): from 33 s (28 atoms, 6 k-points) to 2.6 min (84 atoms, 4 k-points) on 16 vCPUs (AMD EPYC), summing to 4.4 min.", "Together these used 17 vCPU-hours.", "These runs were for 5 cuts of its faces together."]}}